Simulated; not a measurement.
{"formula": "Sr2MgRuO6", "space_group": "R-3", "property": "magnetic moments under pressure", "method": {"name": "r²SCAN, from cells of slightly less and more volume with the shape and atoms relaxed, at 0 K", "program": "dft", "known_error": "In our tests of r²SCAN on three strongly magnetic metals, the net moment's fall with pressure was within 12% of the measured one in two of them, but three times too small in YFe₂, and in 29 crystals whose d ln m/d ln V was 1 or more, another meta-GGA found no magnetic order in half, and typically differed by a factor of two in the rest."}, "notes": ["The remaining notes are on the crystal's structure and ground state.", "Without a U, r²SCAN can turn an insulating oxide or halide with moments into a metal.", "r²SCAN can give a metal moments that are too large, or that the real one lacks, and can choose the wrong order."], "caution": "Some of these results are doubtful; see the notes after them.", "structure": {"cell": {"a": 5.565, "c": 13.545}, "sites": [["Sr", "6c", 0, 0, 0.25], ["Mg", "3a", 0, 0, 0], ["Ru", "3b", 0, 0, 0.5], ["O", "18f", 0.0113, 0.474, 0.2476]], "relaxed_in": "r²SCAN", "starting_structure": "a calculated one from the Alexandria database"}, "values": {"log_moment_slope_with_log_volume": 0.07, "hydrostatic_bulk_modulus_GPa": 143}, "ground_state": {"method": "r²SCAN", "program": "dft", "energy_above_hull_meV_per_atom": 0, "magnetic_order": "ferromagnetic"}, "notes_on_the_results": {"notes": ["With 2% less and more volume (steps of 0.02 in ln V), and the shape and atoms relaxed, in the same magnetic order, the pressure changes by +2.99 and −2.73 GPa, which is a bulk modulus of 143 GPa. Each 1% of volume changes a by 0.33% and c by 0.35%.", "The integral of the spin density's size, which is 0.21 μB per atom, changes by −0.13% when squeezed and by +0.13% when stretched, so d ln m/d ln V is 0.07. The net moment doesn't change.", "Its elastic constants didn't settle whether the structure is mechanically stable, and these results are for it with its symmetry kept.", "The remaining notes are on the crystal's structure and ground state.", "The Ru ions lie on a symmetry axis and, by a rough count from the net moment, may have their d level partly filled. Uniform strains that split it led to no clearly lower state, but no run started from a Jahn–Teller distortion that alternates from ion to ion. So r²SCAN could have missed a gap that needs such a distortion, or an order of the orbitals or charges.", "The ground state leaves out spin–orbit coupling, which is strong on Ru, and can change or remove the moments, and with them the order and any gap."]}, "run_times": {"this_property": ["r²SCAN relaxation in a fixed cell, 5 runs (10 atoms, 9×9×9 k-mesh, spin-polarised): from 14 s (1 step) to 25 s (4 steps) on 16 vCPUs (AMD EPYC), summing to 91 s."]}}